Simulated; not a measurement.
{"material": "amorphous P₀.₇Sc₀.₃O₂.₂ on GaN", "family": "amorphous insulators on GaN and silicon carbide", "design": {"channel": "GaN", "host": "P", "guest": "Sc", "share": 0.3, "nitrogen": 0}, "what": "one cell of amorphous P₀.₇Sc₀.₃O₂.₂", "formula": "Sc10O75P24", "method": "Quenched from the melt with the learned potential PET-MAD, which also gave the vibrations, and relaxed with its cell in r²SCAN (our DFT code). The gap with vibrations is from one snapshot, so its difference from the gap at rest is noisy. A gap is at Γ. It passes over one filled level for every 20 anions, and up to as many empty ones that are spread over fewer than ten atoms. The optical permittivity is from r²SCAN in VASP.", "check_against_measurements": {"summary": "Barriers for holes were compared with 18 photoemission values from three groups, mostly of simple oxides on GaN. A change of insulator within one group's values was 0.63 eV off, against 1.03 eV for predicting no change, but among the metal oxides alone it was hardly better than predicting no change. Barriers for electrons failed the same check (1.6 eV off, no better than no change), and oxynitrides, the interface's own dipole and the other properties are unchecked.", "properties": {"barrier for holes": {"bar": "missed, with an error in a change of 0.63 eV, where 0.5 was allowed and predicting no change gives 1.03", "least_change_taken_as_resolved": "0.65 eV"}}, "failed": {"barrier for electrons": "an error in a change of 1.63 eV, against a bar of 0.50 and 1.60 for predicting no change"}}, "known_limit": "Against 12 measured cases on GaN and SiC, ten of this method's conduction edges were within about 0.8 eV, as often high as low. MgO's was about 3 eV too low, and that of an oxide of Al and Ti 1.5 eV too high. So a change in the barrier for electrons between insulators was no better than predicting none.", "caveats": ["By our own rule, a cell is partly crystallised if its cations' strongest Bragg peak is over half a perfect crystal's. Glassy ones have 0.15 to 0.4 of it, and some lie between.", "The hybrid's gaps of these glasses can miss those of real films by about 2 eV either way. Silica's is 9.9 eV against a measured 8.9 (Afanas'ev and Stesmans, 2000), and MgO's barriers on GaN are 2.3 eV for holes and 0.1 for electrons, against a measured 1.2 and 2.8 (Supardan and colleagues, 2019)."], "quench_ps": 14.1, "partly_crystallised": false, "density_g_cm3": 2.192, "optical_permittivity_zz": 2.246, "gap_ev": {"r2scan": 5.064, "hse06": 6.53, "dielectric_dependent_pbe0": 9.569, "dielectric_dependent_pbe0_with_vibrations": 9.317}, "cations": {"P": {"anions_around": 4.0, "median_bond_angstrom": 1.527}, "Sc": {"anions_around": 5.5, "median_bond_angstrom": 2.067}}, "largest_force_left_ev_angstrom": 0.049, "structure_from_learned_potential": {"lattice_angstrom": [[12.254, 0.0, 0.0], [0.0, 12.254, 0.0], [0.0, 0.0, 12.254]], "sites_fractional": [["P", 0.4548, 0.5722, 0.0632], ["O", 0.6523, 0.4384, 0.9087], ["P", 0.8475, 0.9094, 0.2485], ["O", 0.313, 0.8535, 0.912], ["O", 0.21, 0.6631, 0.0515], ["O", 0.186, 0.8277, 0.271], ["O", 0.2801, 0.2623, 0.9483], ["O", 0.8391, 0.9931, 0.614], ["O", 0.6157, 0.0764, 0.9024], ["P", 0.2212, 0.1491, 0.1477], ["O", 0.6773, 0.4777, 0.5178], ["O", 0.4715, 0.4488, 0.0388], ["O", 0.9712, 0.6322, 0.7327], ["O", 0.3647, 0.7441, 0.3261], ["P", 0.6298, 0.4057, 0.6172], ["P", 0.7428, 0.0998, 0.9081], ["O", 0.5253, 0.4423, 0.6607], ["O", 0.7893, 0.5576, 0.0459], ["P", 0.6357, 0.9142, 0.3607], ["P", 0.5261, 0.1045, 0.9942], ["O", 0.704, 0.8782, 0.714], ["O", 0.8151, 0.855, 0.1234], ["O", 0.94, 0.8744, 0.7439], ["O", 0.08, 0.9697, 0.8666], ["O", 0.6345, 0.3434, 0.181], ["O", 0.9546, 0.6282, 0.9405], ["O", 0.7022, 0.6137, 0.8107], ["P", 0.3973, 0.9337, 0.8701], ["O", 0.5861, 0.8323, 0.4394], ["O", 0.7516, 0.8622, 0.3221], ["O", 0.5012, 0.8764, 0.8348], ["O", 0.9202, 0.8678, 0.9494], ["O", 0.2448, 0.4563, 0.0492], ["O", 0.8471, 0.4731, 0.8683], ["P", 0.1649, 0.2192, 0.9433], ["Sc", 0.101, 0.3947, 0.1148], ["Sc", 0.0756, 0.8552, 0.3875], ["O", 0.16, 0.0835, 0.2366], ["O", 0.2552, 0.1366, 0.4112], ["O", 0.7881, 0.0142, 0.9969], ["O", 0.726, 0.43, 0.7113], ["Sc", 0.5943, 0.1532, 0.494], ["O", 0.0717, 0.2224, 0.3638], ["P", 0.1329, 0.1208, 0.3628], ["O", 0.5255, 0.704, 0.6933], ["O", 0.4382, 0.0079, 0.9765], ["O", 0.1418, 0.5874, 0.8535], ["O", 0.3779, 0.8085, 0.602], ["O", 0.5645, 0.6059, 0.1087], ["Sc", 0.2735, 0.6933, 0.8994], ["P", 0.3137, 0.0976, 0.5195], ["O", 0.3477, 0.0172, 0.7946], ["O", 0.1631, 0.1192, 0.0368], ["P", 0.2381, 0.5642, 0.1181], ["P", 0.6515, 0.4989, 0.3906], ["O", 0.555, 0.4141, 0.3606], ["O", 0.1572, 0.5343, 0.2064], ["P", 0.7227, 0.4927, 0.8233], ["Sc", 0.1851, 0.0469, 0.743], ["O", 0.2112, 0.2721, 0.1664], ["P", 0.2635, 0.8623, 0.576], ["O", 0.4851, 0.2173, 0.9763], ["O", 0.2499, 0.1352, 0.6166], ["Sc", 0.3778, 0.3142, 0.0708], ["Sc", 0.6243, 0.7667, 0.8041], ["O", 0.4063, 0.6199, 0.5514], ["O", 0.3493, 0.9502, 0.31], ["O", 0.2045, 0.8893, 0.6795], ["Sc", 0.442, 0.9823, 0.178], ["P", 0.9589, 0.9435, 0.6292], ["O", 0.3406, 0.1215, 0.1428], ["O", 0.5833, 0.2166, 0.3405], ["P", 0.3103, 0.8388, 0.2643], ["O", 0.5714, 0.9227, 0.2559], ["O", 0.3632, 0.5793, 0.1574], ["O", 0.783, 0.0493, 0.797], ["P", 0.8879, 0.5254, 0.9808], ["P", 0.4092, 0.6866, 0.6546], ["O", 0.946, 0.8436, 0.2831], ["P", 0.7328, 0.994, 0.6871], ["P", 0.0335, 0.6396, 0.8332], ["P", 0.0061, 0.8768, 0.8534], ["O", 0.3554, 0.8443, 0.1463], ["O", 0.5925, 0.6075, 0.3861], ["O", 0.0793, 0.2968, 0.9856], ["O", 0.6499, 0.0661, 0.6381], ["P", 0.8033, 0.8866, 0.0033], ["O", 0.9641, 0.4556, 0.0458], ["O", 0.0354, 0.0342, 0.6537], ["Sc", 0.6519, 0.4656, 0.0751], ["O", 0.0902, 0.0153, 0.4095], ["O", 0.4398, 0.3126, 0.2255], ["O", 0.5687, 0.0787, 0.105], ["O", 0.0707, 0.7682, 0.8612], ["P", 0.5543, 0.3159, 0.2732], ["O", 0.6586, 0.0211, 0.4178], ["O", 0.416, 0.6341, 0.9639], ["O", 0.1982, 0.7995, 0.4945], ["O", 0.7467, 0.4859, 0.32], ["O", 0.7186, 0.8255, 0.9435], ["O", 0.4308, 0.1307, 0.5116], ["O", 0.3284, 0.6652, 0.7438], ["Sc", 0.4795, 0.7082, 0.4297], ["O", 0.309, 0.9686, 0.5179], ["O", 0.6449, 0.2881, 0.5799], ["O", 0.776, 0.21, 0.9328], ["O", 0.9789, 0.8663, 0.5384], ["O", 0.8516, 0.0274, 0.2365], ["O", 0.1374, 0.172, 0.8347]]}, "structure_after_r2scan": {"lattice_angstrom": [[12.278, -0.059, -0.234], [-0.059, 12.65, 0.046], [-0.234, 0.046, 11.677]], "sites_fractional": [["P", 0.4609, 0.5655, 0.0688], ["O", 0.6625, 0.45, 0.9191], ["P", 0.8421, 0.8971, 0.2653], ["O", 0.3275, 0.8495, 0.9001], ["O", 0.2176, 0.6526, 0.0684], ["O", 0.1754, 0.841, 0.2607], ["O", 0.2695, 0.2721, 0.9266], ["O", 0.8374, 0.9948, 0.6112], ["O", 0.6183, 0.0853, 0.9058], ["P", 0.223, 0.1474, 0.1389], ["O", 0.6996, 0.4568, 0.4951], ["O", 0.4764, 0.4494, 0.0357], ["O", 0.963, 0.6581, 0.7349], ["O", 0.3472, 0.7389, 0.3064], ["P", 0.6385, 0.4041, 0.6059], ["P", 0.7465, 0.091, 0.9169], ["O", 0.5344, 0.4538, 0.6252], ["O", 0.8035, 0.5632, 0.061], ["P", 0.6237, 0.9018, 0.3595], ["P", 0.525, 0.1073, 0.9954], ["O", 0.7016, 0.8739, 0.696], ["O", 0.8077, 0.8457, 0.1351], ["O", 0.9415, 0.8853, 0.7534], ["O", 0.0894, 0.9739, 0.8805], ["O", 0.6394, 0.3293, 0.1694], ["O", 0.9592, 0.638, 0.9525], ["O", 0.7043, 0.6162, 0.8045], ["P", 0.4078, 0.9327, 0.8619], ["O", 0.5699, 0.8183, 0.4339], ["O", 0.7449, 0.8567, 0.3405], ["O", 0.5138, 0.8838, 0.8275], ["O", 0.9267, 0.8827, 0.9679], ["O", 0.2471, 0.4524, 0.0493], ["O", 0.8538, 0.4861, 0.8713], ["P", 0.1544, 0.2292, 0.929], ["Sc", 0.1077, 0.3867, 0.125], ["Sc", 0.0753, 0.8635, 0.3901], ["O", 0.1532, 0.0855, 0.2258], ["O", 0.2579, 0.1335, 0.4042], ["O", 0.7771, 0.0049, 0.0147], ["O", 0.7276, 0.4339, 0.7112], ["Sc", 0.5936, 0.1487, 0.4974], ["O", 0.0747, 0.2217, 0.3558], ["P", 0.1322, 0.1214, 0.3566], ["O", 0.5149, 0.6985, 0.6999], ["O", 0.4481, 0.0029, 0.9765], ["O", 0.138, 0.6033, 0.8554], ["O", 0.3721, 0.8195, 0.6272], ["O", 0.5693, 0.6012, 0.1216], ["Sc", 0.2748, 0.6976, 0.9102], ["P", 0.3156, 0.1014, 0.5223], ["O", 0.3532, 0.0167, 0.788], ["O", 0.162, 0.1281, 0.0205], ["P", 0.2473, 0.5516, 0.1293], ["P", 0.6432, 0.4914, 0.3762], ["O", 0.5535, 0.4033, 0.3458], ["O", 0.1737, 0.5153, 0.2228], ["P", 0.7268, 0.5005, 0.826], ["Sc", 0.1838, 0.0539, 0.7479], ["O", 0.2229, 0.2662, 0.1616], ["P", 0.2643, 0.8746, 0.5833], ["O", 0.4738, 0.2099, 0.9637], ["O", 0.2488, 0.1393, 0.6176], ["Sc", 0.3776, 0.32, 0.0502], ["Sc", 0.6284, 0.7665, 0.7966], ["O", 0.3841, 0.6415, 0.5436], ["O", 0.3533, 0.9389, 0.311], ["O", 0.1945, 0.9026, 0.6804], ["Sc", 0.4391, 0.9785, 0.1732], ["P", 0.9583, 0.9503, 0.6324], ["O", 0.3364, 0.1074, 0.1376], ["O", 0.5909, 0.212, 0.3395], ["P", 0.2993, 0.8406, 0.2525], ["O", 0.5718, 0.9046, 0.2398], ["O", 0.3742, 0.5625, 0.1695], ["O", 0.7815, 0.0284, 0.8076], ["P", 0.898, 0.5344, 0.9906], ["P", 0.3966, 0.6949, 0.6584], ["O", 0.9367, 0.8275, 0.3008], ["P", 0.7327, 0.9881, 0.6853], ["P", 0.0308, 0.657, 0.8394], ["P", 0.0112, 0.8862, 0.8682], ["O", 0.3386, 0.8538, 0.1292], ["O", 0.5792, 0.5901, 0.3938], ["O", 0.0751, 0.3026, 0.9824], ["O", 0.6516, 0.066, 0.6429], ["P", 0.8053, 0.8843, 0.011], ["O", 0.9777, 0.4648, 0.0544], ["O", 0.0314, 0.0419, 0.6569], ["Sc", 0.6699, 0.4745, 0.102], ["O", 0.0897, 0.0208, 0.4092], ["O", 0.4437, 0.2935, 0.2097], ["O", 0.5637, 0.0898, 0.1161], ["O", 0.0712, 0.7792, 0.8786], ["P", 0.5585, 0.3024, 0.2607], ["O", 0.632, 0.0073, 0.4187], ["O", 0.4176, 0.6339, 0.9715], ["O", 0.2057, 0.8116, 0.4921], ["O", 0.722, 0.4978, 0.2822], ["O", 0.7311, 0.821, 0.9358], ["O", 0.4317, 0.1379, 0.5171], ["O", 0.3181, 0.6631, 0.7473], ["Sc", 0.4669, 0.6968, 0.4116], ["O", 0.3174, 0.9764, 0.5273], ["O", 0.6461, 0.2863, 0.5843], ["O", 0.797, 0.1928, 0.937], ["O", 0.9803, 0.8736, 0.5415], ["O", 0.8542, 0.0112, 0.2549], ["O", 0.1169, 0.1817, 0.8178]]}, "run_times": ["r²SCAN and HSE06 on the channel's crystal in our DFT code (4 atoms): 11 s on 16 vCPUs (Intel Xeon).", "melt, quench and vibrations of the glass with PET-MAD, 6 runs (109 atoms): 4,209 to 4,578 s each on 4 vCPUs (AMD EPYC).", "r²SCAN relaxation of the glass in our DFT code, 5 runs (109 atoms): 296 to 672 s each on 16 vCPUs (AMD EPYC, Intel Xeon).", "levels of the glass in our DFT code, once with HSE06 and twice with dielectric-dependent PBE0, 5 runs (109 atoms): 243 to 1,082 s each on 16 vCPUs (AMD EPYC, Intel Xeon).", "r²SCAN relaxation of the glass in our DFT code, with no result: 1,463 s on 16 vCPUs (AMD EPYC).", "melt and quench of the insulator on the channel with PET-MAD, 10 runs (292 atoms): 1,144 to 2,740 s each on 16 vCPUs (AMD EPYC).", "r²SCAN relaxation of the stack in our DFT code, 10 runs (382 atoms): 506 to 1,544 s each on 16 vCPUs (Intel Xeon)."]}